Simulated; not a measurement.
{"material": "amorphous Lu₀.₉Al₀.₁O₁.₅ on GaP", "family": "amorphous insulators on silicon, germanium and other cubic channels", "design": {"channel": "GaP", "host": "Lu", "guest": "Al", "share": 0.1, "nitrogen": 0}, "what": "one cell of amorphous Lu₀.₉Al₀.₁O₁.₅", "formula": "Al4Lu36O60", "method": "Quenched from the melt with the learned potential PET-MAD, which also gave the vibrations, and relaxed with its cell in r²SCAN (our DFT code). The gap with vibrations is from one snapshot, so its difference from the gap at rest is noisy. A gap is at Γ. It passes over one filled level for every 20 anions, and up to as many empty ones that are spread over fewer than ten atoms. The optical permittivity is from r²SCAN in VASP.", "check_against_measurements": {"summary": "This method failed its check, against internal photoemission from one group on 12 channels and photoemission from seven groups on silicon. Between channels, a change in the insulator's conduction edge over the channel's valence edge was 0.68 eV off (root mean square), where 0.5 was allowed and predicting no change gives 0.70. A change of insulator was 0.69 eV off for electrons, against 0.64, and 0.87 for holes, against 0.92. Without silica, both were about twice as far off as predicting no change. Against internal photoemission, the conduction edges of insulators other than silica lay 0.5 eV too low on silicon, on average, and 0.5 eV too high on germanium. Barriers for holes were 0.7 eV too high on average, and Al₂O₃'s and HfO₂'s on silicon 0.9 to 2.3 eV too high. Nine of the alloy channels weren't compared, SiGe among them. The channel's gap, which the barrier for electrons subtracts, is unchecked, as are the density, the permittivity and the bonds.", "properties": {}}, "caveats": ["By our own rule, a cell is partly crystallised if its cations' strongest Bragg peak is over half a perfect crystal's. Glassy ones have 0.15 to 0.4 of it, and some lie between.", "The hybrid's gaps of these glasses can miss those of real films by about 2 eV either way. Silica's is 9.9 eV against a measured 8.9 (Afanas'ev and Stesmans, 2000)."], "quench_ps": 14.1, "partly_crystallised": false, "density_g_cm3": 8.828, "optical_permittivity_zz": 3.587, "gap_ev": {"r2scan": 3.613, "hse06": 4.708, "dielectric_dependent_pbe0": 5.705, "dielectric_dependent_pbe0_with_vibrations": 5.408}, "cations": {"Al": {"anions_around": 4.5, "median_bond_angstrom": 1.808}, "Lu": {"anions_around": 6.139, "median_bond_angstrom": 2.24}}, "largest_force_left_ev_angstrom": 0.015, "structure_from_learned_potential": {"lattice_angstrom": [[11.137, 0.0, 0.0], [0.0, 11.137, 0.0], [0.0, 0.0, 11.137]], "sites_fractional": [["Al", 0.7168, 0.0558, 0.4128], ["O", 0.3243, 0.3746, 0.4005], ["O", 0.5226, 0.0884, 0.0185], ["Lu", 0.1896, 0.2652, 0.3236], ["Lu", 0.8887, 0.3581, 0.3095], ["Lu", 0.384, 0.2183, 0.0474], ["Lu", 0.8411, 0.4307, 0.8003], ["Lu", 0.1814, 0.7349, 0.9485], ["O", 0.6324, 0.9837, 0.534], ["O", 0.477, 0.3133, 0.9121], ["O", 0.7594, 0.0664, 0.8036], ["Lu", 0.8539, 0.8596, 0.5299], ["O", 0.0177, 0.2407, 0.4016], ["Lu", 0.3988, 0.9474, 0.9318], ["O", 0.126, 0.4909, 0.5021], ["Lu", 0.7894, 0.579, 0.4919], ["Lu", 0.6255, 0.4141, 0.0071], ["O", 0.866, 0.4064, 0.4853], ["Lu", 0.6779, 0.9071, 0.13], ["Lu", 0.3638, 0.4644, 0.8693], ["O", 0.2707, 0.8593, 0.0701], ["O", 0.0011, 0.095, 0.7805], ["Lu", 0.0326, 0.347, 0.5813], ["O", 0.6745, 0.5201, 0.3548], ["Lu", 0.9351, 0.494, 0.0755], ["Lu", 0.5587, 0.6871, 0.9369], ["O", 0.203, 0.0743, 0.3963], ["O", 0.3677, 0.481, 0.6855], ["Lu", 0.5032, 0.4368, 0.3221], ["Lu", 0.001, 0.0491, 0.4052], ["Al", 0.5008, 0.0569, 0.6009], ["O", 0.2783, 0.0928, 0.9355], ["Lu", 0.7017, 0.3122, 0.5562], ["O", 0.3492, 0.6369, 0.9524], ["Lu", 0.5431, 0.817, 0.4428], ["Lu", 0.5434, 0.5624, 0.6543], ["O", 0.5327, 0.7459, 0.7537], ["Lu", 0.0614, 0.903, 0.7523], ["O", 0.4011, 0.5838, 0.2834], ["O", 0.7822, 0.356, 0.143], ["Lu", 0.6778, 0.8839, 0.7503], ["O", 0.2565, 0.8663, 0.8105], ["O", 0.6967, 0.7433, 0.5481], ["O", 0.0498, 0.923, 0.5467], ["O", 0.94, 0.6983, 0.4733], ["Lu", 0.0042, 0.7262, 0.2504], ["Lu", 0.3642, 0.7932, 0.6695], ["O", 0.7098, 0.8204, 0.9261], ["O", 0.2292, 0.3353, 0.9668], ["O", 0.5082, 0.8363, 0.0503], ["O", 0.0361, 0.8945, 0.9608], ["O", 0.0562, 0.7135, 0.799], ["Lu", 0.593, 0.1667, 0.8439], ["O", 0.8982, 0.5552, 0.2563], ["O", 0.98, 0.3507, 0.9456], ["Lu", 0.7146, 0.6343, 0.2112], ["Lu", 0.1594, 0.196, 0.8322], ["O", 0.8117, 0.5631, 0.9498], ["O", 0.7239, 0.4895, 0.6543], ["O", 0.5385, 0.4109, 0.5161], ["O", 0.8702, 0.8559, 0.7239], ["O", 0.5987, 0.04, 0.2888], ["O", 0.4005, 0.9302, 0.5504], ["O", 0.6035, 0.7765, 0.2659], ["O", 0.4455, 0.674, 0.5249], ["O", 0.5067, 0.9993, 0.7624], ["Lu", 0.3971, 0.7455, 0.1824], ["O", 0.583, 0.577, 0.095], ["Lu", 0.1354, 0.9902, 0.0981], ["Al", 0.0956, 0.3034, 0.0474], ["O", 0.7364, 0.2163, 0.3732], ["Lu", 0.3801, 0.3132, 0.5777], ["O", 0.0656, 0.9188, 0.2663], ["Lu", 0.2814, 0.5847, 0.4356], ["O", 0.83, 0.7763, 0.137], ["O", 0.8253, 0.9528, 0.3577], ["O", 0.1832, 0.7056, 0.3192], ["Lu", 0.2065, 0.8701, 0.4238], ["O", 0.0673, 0.364, 0.1882], ["O", 0.8486, 0.0728, 0.5449], ["Lu", 0.0593, 0.6332, 0.6172], ["O", 0.2161, 0.7304, 0.5663], ["O", 0.7337, 0.2888, 0.906], ["O", 0.5639, 0.2072, 0.6601], ["O", 0.9942, 0.4815, 0.7087], ["Lu", 0.6687, 0.1928, 0.1865], ["O", 0.556, 0.5166, 0.8503], ["O", 0.7792, 0.073, 0.089], ["Al", 0.8657, 0.1138, 0.6943], ["O", 0.4372, 0.1523, 0.486], ["O", 0.2021, 0.2638, 0.6647], ["Lu", 0.8742, 0.1579, 0.9523], ["O", 0.5208, 0.3162, 0.1643], ["O", 0.0568, 0.1529, 0.0317], ["O", 0.284, 0.157, 0.196], ["Lu", 0.395, 0.0617, 0.33], ["O", 0.3788, 0.8734, 0.3227], ["O", 0.8576, 0.2705, 0.6845], ["Lu", 0.8928, 0.756, 0.9455], ["O", 0.0402, 0.6548, 0.0636]]}, "structure_after_r2scan": {"lattice_angstrom": [[11.07, -0.314, -0.211], [-0.314, 11.467, 0.288], [-0.211, 0.288, 10.936]], "sites_fractional": [["Al", 0.7227, 0.0612, 0.4417], ["O", 0.3169, 0.3788, 0.424], ["O", 0.5182, 0.0964, 0.0254], ["Lu", 0.1994, 0.2649, 0.3295], ["Lu", 0.9017, 0.3403, 0.3216], ["Lu", 0.3936, 0.2298, 0.0507], ["Lu", 0.8599, 0.4329, 0.7964], ["Lu", 0.1737, 0.7281, 0.9373], ["O", 0.6304, 0.9807, 0.5609], ["O", 0.4657, 0.3099, 0.881], ["O", 0.7677, 0.0779, 0.8223], ["Lu", 0.849, 0.8422, 0.529], ["O", 0.032, 0.2327, 0.4244], ["Lu", 0.3859, 0.9556, 0.9418], ["O", 0.1172, 0.5006, 0.496], ["Lu", 0.7953, 0.5664, 0.4657], ["Lu", 0.6229, 0.4287, 0.9754], ["O", 0.8782, 0.4062, 0.4905], ["Lu", 0.682, 0.8926, 0.1141], ["Lu", 0.3438, 0.46, 0.8301], ["O", 0.2547, 0.8474, 0.0686], ["O", 0.0208, 0.0919, 0.7659], ["Lu", 0.0516, 0.3518, 0.5929], ["O", 0.6665, 0.4992, 0.3354], ["Lu", 0.9344, 0.4859, 0.0812], ["Lu", 0.5288, 0.6914, 0.922], ["O", 0.1926, 0.0681, 0.3509], ["O", 0.3683, 0.5024, 0.6458], ["Lu", 0.4881, 0.4188, 0.3106], ["Lu", 0.9998, 0.0429, 0.4038], ["Al", 0.4939, 0.055, 0.6111], ["O", 0.2658, 0.0869, 0.9756], ["Lu", 0.709, 0.3172, 0.5592], ["O", 0.329, 0.6356, 0.895], ["Lu", 0.5489, 0.8346, 0.4347], ["Lu", 0.559, 0.5829, 0.6335], ["O", 0.5453, 0.7581, 0.7342], ["Lu", 0.057, 0.9067, 0.7458], ["O", 0.399, 0.5708, 0.2761], ["O", 0.8196, 0.3041, 0.1423], ["Lu", 0.6793, 0.9062, 0.7605], ["O", 0.251, 0.8748, 0.804], ["O", 0.6954, 0.7199, 0.5162], ["O", 0.0497, 0.9168, 0.5414], ["O", 0.9418, 0.6983, 0.4606], ["Lu", 0.0045, 0.7098, 0.2503], ["Lu", 0.3632, 0.7944, 0.6702], ["O", 0.7024, 0.8166, 0.9345], ["O", 0.2344, 0.3324, 0.9779], ["O", 0.4914, 0.8303, 0.0402], ["O", 0.0258, 0.8867, 0.9526], ["O", 0.0387, 0.7165, 0.7898], ["Lu", 0.5933, 0.1706, 0.8477], ["O", 0.8888, 0.5408, 0.2574], ["O", 0.9845, 0.356, 0.9535], ["Lu", 0.6962, 0.6345, 0.2063], ["Lu", 0.1618, 0.1909, 0.8516], ["O", 0.8096, 0.548, 0.9458], ["O", 0.7395, 0.4966, 0.649], ["O", 0.5476, 0.4105, 0.5155], ["O", 0.8561, 0.854, 0.7266], ["O", 0.5882, 0.0489, 0.3288], ["O", 0.3976, 0.9328, 0.5428], ["O", 0.5939, 0.7766, 0.2572], ["O", 0.4441, 0.6937, 0.5111], ["O", 0.4968, 0.0043, 0.7744], ["Lu", 0.383, 0.7479, 0.1965], ["O", 0.583, 0.5793, 0.0707], ["Lu", 0.1198, 0.9736, 0.0933], ["Al", 0.0993, 0.3064, 0.0556], ["O", 0.7423, 0.2178, 0.3872], ["Lu", 0.3962, 0.3159, 0.5945], ["O", 0.0519, 0.898, 0.2666], ["Lu", 0.2913, 0.5754, 0.4459], ["O", 0.8314, 0.7668, 0.1387], ["O", 0.8126, 0.9579, 0.372], ["O", 0.1961, 0.7033, 0.3099], ["Lu", 0.203, 0.8596, 0.4108], ["O", 0.0797, 0.3614, 0.1978], ["O", 0.8516, 0.0707, 0.5594], ["Lu", 0.0598, 0.6318, 0.6125], ["O", 0.2162, 0.7272, 0.564], ["O", 0.7305, 0.3018, 0.898], ["O", 0.5787, 0.1985, 0.6544], ["O", 0.0272, 0.4778, 0.7234], ["Lu", 0.6605, 0.1837, 0.1957], ["O", 0.537, 0.528, 0.8294], ["O", 0.7624, 0.0663, 0.102], ["Al", 0.874, 0.1216, 0.7065], ["O", 0.4, 0.1506, 0.5171], ["O", 0.2252, 0.2949, 0.7031], ["Lu", 0.861, 0.1857, 0.9893], ["O", 0.5509, 0.3306, 0.1373], ["O", 0.0539, 0.1556, 0.0467], ["O", 0.3603, 0.2239, 0.2408], ["Lu", 0.3933, 0.0667, 0.3525], ["O", 0.3758, 0.8838, 0.3147], ["O", 0.8728, 0.2742, 0.6933], ["Lu", 0.8832, 0.7466, 0.9381], ["O", 0.0352, 0.6489, 0.0607]]}, "run_times": ["r²SCAN and HSE06 on the channel's crystal in our DFT code (8 atoms): 15 s on 16 vCPUs (AMD EPYC).", "melt, quench and vibrations of the glass with PET-MAD, 6 runs (100 atoms): 1,459 to 2,030 s each on 4 vCPUs (AMD EPYC, Intel Xeon).", "r²SCAN relaxation of the glass in our DFT code, 6 runs (100 atoms): 178 to 624 s each on 16 vCPUs (AMD EPYC, Intel Xeon).", "levels of the glass in our DFT code, once with HSE06 and twice with dielectric-dependent PBE0, 6 runs (100 atoms): 453 to 827 s each on 16 vCPUs (AMD EPYC, Intel Xeon).", "melt and quench of the insulator on the channel with PET-MAD, 10 runs (220 atoms): 677 to 1,339 s each on 16 vCPUs (AMD EPYC, Intel Xeon).", "r²SCAN relaxation of the stack in our DFT code, 10 runs (220 atoms): 313 to 655 s each on 16 vCPUs (AMD EPYC, Intel Xeon)."]}